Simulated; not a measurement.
{"fragment": "CNH", "formula": "CHN", "face": "D0₂₃-ZrAl₃(110)", "about": "Part of a network of reactions for the thermal atomic layer deposition of ZrAl3 on itself. The slab was cut from the crystal at rev-vdW-DF2's lattice (a = 4.007, c = 17.296 Å), and is 8.6 Å thick, with its lowest 57% of atoms held and Al outermost. In rev-vdW-DF2 it had the lowest surface energy of 26 endings of 5 low-index faces that aren't polar, each in its smallest cell, at chemical potentials midway between those of the film's equilibria with its two neighbouring solids. In rev-vdW-DF2's tests of this slab with Cl, CO and an adatom, a finer k-mesh than the energies' moved an energy of adsorption by up to 0.03 eV (1.9%), a wider cell (where the site was the same) by 0.01 eV (0.7%), and more held layers by 0.05 eV (3.6%), where the percentages are of those energies' mean size. The film is taken to be this form of the crystal, though it may grow in another, or be amorphous.", "method": "Plane-wave PAW DFT. rev-vdW-DF2 made the structures and vibrations, from starts that learned potentials proposed, and r²SCAN+rVV10, optB88-vdW and RPBE are single points on those structures. optB88-vdW is close kin to rev-vdW-DF2, so their agreement shows little, and RPBE has no dispersion, so it binds large fragments too weakly. A star marks what is adsorbed. Each fragment is alone in its cell on a clean face, where a film that grows is crowded and rough. Energies are electronic, with no zero-point energy unless they say so. The slab is Al66Zr18, with its lowest 48 atoms held, in a cell of 1.47 nm² by 25 Å, with a dipole correction. Its k-mesh is 2×2 shifted for structures and 3×3 shifted for energies, which are extrapolated from a Gaussian smearing of 0.2 eV. Each energy had a search for lower electronic states. rev-vdW-DF2's also tested for a magnet, and the other methods have spin only where it found one. Free molecules and solids were relaxed in rev-vdW-DF2 too, in cells and meshes of their own, and each method has one cutoff for them and the slab. Atoms count as bonded within 1.22 times the sum of their covalent radii plus 0.1 Å, and hollows of different stacking aren't told apart. Wavenumbers are with the slab held still, so by the reduced mass the stretch of a bond to one of its atoms is too low, by up to about half where that atom is much the lighter.", "search": "The learned potential PET-MAD relaxed 40 starts, which were made by docking it at random sites. It then tried 16 changes to the lowest. Another learned potential relaxed 96 more starts. DFT relaxed 5 of the proposed structures.", "known_errors": ["Against 9 binding energies of H, O and small molecules on Ru, Rh and Ir, derived from measurements, the mean absolute error was 0.33 eV (29% of the mean size) in rev-vdW-DF2, 0.49 (43%) in r²SCAN+rVV10, 0.33 (29%) in optB88-vdW and 0.29 (25%) in RPBE. In rev-vdW-DF2, all of them were too strong. RPBE's error is mostly that of NH₃ and two alkanes, which it binds too weakly or not at all. In rev-vdW-DF2, 7 differences between them of over 0.2 eV (0.61 on average) were 25% off, and 100% had the right sign. So rev-vdW-DF2 missed our pass mark (0.2 eV and 25%, with differences under 50% off and 85% right in sign). Trends between faces are barely tested. No measured case had a halogen, a precursor or a large ligand, or was on Mo or a compound.", "A random 75 early fragments were searched again, about three times as hard and from another seed. In rev-vdW-DF2 that found a state over 0.1 eV lower (3% of a mean formation energy) in 6 of them, by at most 0.8 eV. The larger ones among them had had about 50 to 65 starts on PET-MAD, where later ones have 112."], "formation_energy_eV": {"reaction": "CH4(g) + NH3(g) → CNH* + 3 H2(g)", "rev-vdW-DF2": 1.96, "r²SCAN+rVV10": 2.31, "optB88-vdW": 1.88, "RPBE": 2.78, "range": "0.90 eV, 40% of their mean size (0.43 eV without RPBE)", "signs": "agree"}, "in_rev-vdW-DF2": {"bonded": "C to 2 Al and 1 Zr; N to 1 Al and 1 Zr", "bonds_to_the_slab_Å": {"C1–Al(s)": [1.93, 2.03], "C1–Zr(s)": [2.34], "N2–Al(s)": [1.92], "N2–Zr(s)": [2.44]}, "own_bonds_Å": {"C1–N2": 1.38, "N2–H3": 1.03}, "bader_charge_e": -2.25, "bader_charges_e": {"C1": -1.14, "N2": -1.46, "H3": 0.35}, "work_function_eV": {"clean": 4.21, "with_it": 4.07}, "d_band_centre_of_the_bonded_atoms_when_clean_eV": 1.24, "largest_move_of_a_slab_atom_Å": 0.27, "wavenumbers_cm-1": "238 326 418 487 526 705 1175 1229 3281", "poses_and_their_eV_above_it_on_the_structures_mesh": [["C to 2 Al and 1 Zr; N to 1 Al and 1 Zr", 0.0], ["C to 2 Al and 1 Zr; N to 1 Al and 1 Zr", 0.05], ["C to 3 Al and 1 Zr; N to 2 Al", 0.09], ["C to 3 Al and 1 Zr; N to 1 Al", 0.22], ["C to 2 Al and 2 Zr; N to 1 Al and 1 Zr", 0.38]], "structure_Å": "C1 0.00 0.00 0.14; N2 1.20 -0.27 0.76; H3 1.45 0.33 1.56; Zr(s) 1.57 0.77 -1.42; Al(s) -0.52 -1.30 -1.33; Al(s) -1.14 1.53 -0.14; Al(s) 2.17 -1.80 0.15"}, "run_times": ["a search for a fragment's poses with the learned potential PET-MAD (87 atoms): 210 s on 16 vCPUs (AMD EPYC).", "relaxations with a learned potential, and not DFT (87 atoms): 14 s on one shared H100.", "rev-vdW-DF2 relaxation of a slab, 6 runs (84 to 87 atoms): 34 to 191 s each on 16 vCPUs (AMD EPYC, Intel Xeon).", "rev-vdW-DF2 single point on a slab, with a search for lower electronic states, 4 runs (84 to 87 atoms): 63 to 296 s each on 16 vCPUs (AMD EPYC, Intel Xeon).", "r²SCAN+rVV10 single point on a slab, with a search for lower electronic states, 2 runs (84 to 87 atoms): 99 to 222 s each on 16 vCPUs (AMD EPYC, Intel Xeon).", "optB88-vdW single point on a slab, with a search for lower electronic states, 2 runs (84 to 87 atoms): 56 to 185 s each on 16 vCPUs (AMD EPYC, Intel Xeon).", "RPBE single point on a slab, with a search for lower electronic states, 2 runs (84 to 87 atoms): 30 to 31 s each on 16 vCPUs (AMD EPYC).", "rev-vdW-DF2 force constants of an adsorbate by finite differences in the DFT code (87 atoms): 620 s on 16 vCPUs (Intel Xeon)."]}